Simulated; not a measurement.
{"formula": "Mg3Rh2Ga", "space_group": "Fd-3m", "property": "electric field gradients and quadrupole couplings", "method": {"name": "r²SCAN", "program": "dft", "known_error": "In our tests on 74 crystals, 83 quadrupole couplings of various elements lay typically 10% from the measured ones, and within 25% four times in five, though small ones can be far off."}, "notes": ["The gradients are for atoms at rest. Vzz is the tensor's principal value of largest size. A coupling is the size of eQVzz/h, for the isotope's tabulated quadrupole moment Q (Stone, IAEA, INDC(NDS)-0833, 2021)."], "caution": "Some of these results are doubtful; see the notes after them.", "values": {"sites": {"Mg": {"Vzz_1e21_V_per_m2": -2.25, "asymmetry": 0.31, "isotope": "25Mg", "quadrupole_coupling_size_MHz": 10.8, "highest_NQR_line_MHz": 3.18}, "Rh": {"Vzz_1e21_V_per_m2": -4.71, "asymmetry": 0.0}, "Ga": {"Vzz_1e21_V_per_m2": -4.74, "asymmetry": 0.0, "Vzz_axis": "along ⟨111⟩", "isotope": "69Ga", "quadrupole_coupling_size_MHz": 19.6, "highest_NQR_line_MHz": 9.79}}}, "structure": {"origin_choice": 2, "cell": {"a": 11.702}, "sites": [["Mg", "48f", 0.4258, 0.125, 0.125], ["Rh", "32e", 0.2129, 0.2129, 0.2129], ["Ga", "16c", 0, 0, 0]], "relaxed_in": "r²SCAN", "starting_structure": "a guess, made by putting other elements into another crystal's structure, and relaxing or resizing it with learned potentials"}, "ground_state": {"method": "r²SCAN", "program": "dft", "energy_above_hull_meV_per_atom": 0, "magnetic_order": "none"}, "notes_on_the_results": {"notes": ["Among the atoms of Ga, Vzz lies along 4 different directions.", "By Löwdin's projections, Ga's p orbital along the axis of Vzz holds 0.80 electrons, and the two across it 0.93 each on average. These counts move charge from anions to cations, so they compare only between sites with like neighbours, and to about 0.03 electron. In our tests an imbalance of under 0.2 electron followed the gradient poorly.", "At Mg and Rh, a coarser mesh of k-points may change the gradient by up to a quarter, or by 0.04 × 10²¹ V/m² where it is small."]}, "run_times": {"this_property": ["r²SCAN single point with electric field gradients (24 atoms, 8×8×8 k-mesh): 11 s on 16 vCPUs (AMD EPYC).", "r²SCAN single point with electric field gradients (24 atoms, 6×6×6 k-mesh): 59 s on 4 vCPUs (Intel Xeon).", "r²SCAN single point (24 atoms, 6×6×6 k-mesh): 57 s on 4 vCPUs (Intel Xeon).", "Together these used 11 vCPU-minutes."]}}